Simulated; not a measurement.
{"material": "Cr₃Ga on β-Ga₂O₃(100)", "family": "contacts to zinc oxide and gallium oxide", "design": {"semiconductor": "beta-Ga2O3", "face": "(100)", "contact": "Cr3Ga"}, "name": "Cr₃Ga on β-Ga₂O₃(100)", "semiconductor": "beta-Ga2O3", "semiconductor_face": "(100)", "contact": "Cr3Ga", "contact_structure": "relaxed from COD 1524415", "contact_space_group": "Pm-3n", "spin": "none, so any magnetic order is left out", "terminating_element": null, "segregated_element": null, "method": "Periodic cells of alternating semiconductor and contact, each with two interfaces and its own orientation of the contact, which takes the strain. The learned potential PET-MAD chose each cell's endings and arrangement. The DFT code then relaxed all but the semiconductor's middle in r²SCAN (PAW, 480 eV). A barrier joins r²SCAN's Fermi level to the bulk's HSE06 band edges through the electrostatic potential in that middle. It and the interface energy are means of the cell's two interfaces. The interface energy is against the bulk semiconductor and the strained contact, whose strain energy is the learned potential's, at the chemical potentials given, which are in the middle of any range that is left free, and against the pure element for any added atoms. That with no reservoir has each cell at the potentials that favour it least, of those that the two crystals allow. A relaxation has settled once its forces are under 0.12 eV/Å and the next step promises under 0.03 eV, or once they are under 0.35 eV/Å and two steps have gained under 0.03 eV.", "check_against_measurements": {"summary": "This method failed its comparison with measurements on such contacts. Against published electron barriers of 28 contacts on ZnO and β-Ga₂O₃, it was 0.57 eV off (root mean square), and 0.28 eV too low on average. The difference between two contacts was 0.75 eV off, which is worse than the 0.25 eV of predicting none, as it makes barriers vary with the metal far more than measured ones do. Compounds and interface energies are unchecked. That comparison came before the search was made to favour stoichiometric faces, and a rerun of most of its cases was still worse than predicting none. The calculated gaps of ZnO and β-Ga₂O₃ are only 2.50 and 4.19 eV, against a measured 3.35 (as quoted in Allen's thesis, University of Canterbury, 2008) and 4.88 (as quoted by Mock et al., Physical Review B 96, 245205, 2017), so hole barriers are probably too low. So these values are this method's, and aren't known to be a real contact's.", "properties": {}}, "notes": ["every interface is clean and at 0 K; the search lets the outer 3 to 4 Å of each crystal mix, which for a reactive metal can take up most or all of the contact, as that may be only 11 Å thick", "the search is short and can miss the lowest arrangement, and the barriers have no image lowering or band bending", "the k-mesh is shifted to leave out the zone's centre, so states at a band's very edge aren't sampled; a negative barrier means that the Fermi level lies in the band, and its size is rough", "in choosing the cells, any more or less O than a stoichiometric face has was priced at whichever end of the semiconductor's range of chemical potentials favours it least"], "caution": "Some of these results are doubtful; see the notes after them.", "electron_barrier_eV": 0.41, "hole_barrier_eV": 3.78, "hse06_band_gap_eV": 4.19, "interface_energy_J_per_m2": 2.23, "interface_energy_with_no_reservoir_J_per_m2": 2.24, "values_are": "means over the cells", "cells_without_a_result": 0, "barrier_standard_error_eV": 0.33, "barrier_standard_error_is": "from the difference between a cell's two interfaces", "chemical_potentials_against_the_elements_eV": {"Ga": -0.1, "O": -3.41, "Cr": -0.03}, "cells": [{"contact_face": "(111)", "contact_strains_percent": [4.1, -5.6], "area_angstrom2": 35.3, "formula": "Cr27Ga40O47", "electron_barrier_eV": 0.49, "hole_barrier_eV": 3.69, "interface_energy_J_per_m2": 2.18, "rough_electron_barriers_at_the_semiconductors_upper_and_lower_faces_from_the_field_in_its_middle_eV": [0.2, 0.78], "k_mesh": [6, 6, 1], "largest_force_eV_per_angstrom": 0.063, "relaxation_settled": true, "thickest_mixed_layer_angstrom": 0.0, "contact_atoms": 36, "contact_atoms_over_3.6_angstrom_from_the_semiconductors": 20, "structure_from_the_learned_potential": {"lattice_angstrom": [[-6.077, 0.0, 0.0], [-3.038, -5.808, 0.0], [2.758, 1.329, 36.187]], "species": ["Cr", "Cr", "Cr", "Ga", "Cr", "Cr", "Cr", "Ga", "Cr", "Cr", "Cr", "Ga", "O", "O", "O", "O", "Ga", "Ga", "Ga", "Ga", "O", "O", "O", "O", "O", "O", "O", "O", "Ga", "Ga", "Ga", "Ga", "O", "O", "O", "O", "Ga", "Ga", "Ga", "Ga", "O", "O", "O", "O", "O", "O", "O", "O", "Ga", "Ga", "Ga", "Ga", "O", "O", "O", "O", "Ga", "Ga", "Ga", "Ga", "O", "O", "O", "O", "O", "O", "O", "O", "Ga", "Ga", "Ga", "Ga", "O", "O", "O", "O", "Ga", "Ga", "Ga", "Ga", "O", "O", "O", "O", "O", "O", "Ga", "Ga", "O", "Ga", "Cr", "Cr", "Cr", "Ga", "Cr", "Cr", "Cr", "Ga", "Cr", "Cr", "Cr", "Ga", "Cr", "Cr", "Cr", "Ga", "Cr", "Cr", "Cr", "Ga", "Cr", "Cr", "Cr", "Ga"], "cartesian_positions_angstrom": [[-3.699, -3.707, -13.31], [-3.662, -0.783, -13.291], [-5.938, -2.258, -13.304], [-7.482, -4.225, -12.699], [-5.931, -0.344, -12.062], [-1.898, -1.813, -12.005], [-5.18, -4.66, -12.012], [-4.292, -2.225, -11.314], [-6.586, -3.09, -10.671], [-7.001, -5.511, -10.524], [-2.693, -4.114, -10.486], [-1.413, -0.341, -10.007], [-2.946, -5.566, -9.057], [-6.049, -5.823, -8.996], [-3.045, -2.963, -8.88], [-6.129, -2.831, -8.879], [-4.572, -2.869, -7.866], [-1.564, -2.883, -7.787], [-9.092, -5.82, -7.097], [-3.043, -0.055, -7.044], [-1.5, -1.232, -7.038], [-4.565, -1.264, -7.0], [-4.582, -4.447, -6.893], [-7.572, -4.463, -6.866], [-3.042, -5.653, -5.081], [-6.074, -5.662, -5.067], [-3.038, -3.038, -4.931], [-6.076, -3.038, -4.931], [-7.596, -4.247, -4.864], [-4.557, -4.247, -4.864], [-6.076, -1.428, -4.054], [-3.038, -1.428, -4.054], [-4.557, -1.385, -3.02], [-1.519, -1.385, -3.02], [-7.596, -4.382, -2.931], [-4.557, -4.382, -2.931], [-6.076, -4.339, -1.897], [-3.038, -4.339, -1.897], [-4.557, -1.52, -1.087], [-1.519, -1.52, -1.087], [-3.038, -2.729, -1.02], [-6.076, -2.729, -1.02], [-3.038, -0.118, -0.913], [-6.076, -0.118, -0.913], [-4.557, -1.303, 0.913], [-1.519, -1.303, 0.913], [-7.596, -4.5, 1.02], [-4.557, -4.5, 1.02], [-6.076, -5.709, 1.087], [-3.038, -5.709, 1.087], [-4.557, -2.89, 1.897], [-1.519, -2.89, 1.897], [-3.038, -2.847, 2.931], [-6.076, -2.847, 2.931], [-3.038, -0.036, 3.02], [-6.076, -0.036, 3.02], [-4.557, -5.802, 4.054], [-7.596, -5.802, 4.054], [-3.038, -2.982, 4.864], [-6.076, -2.982, 4.864], [-7.596, -4.192, 4.931], [-4.557, -4.192, 4.931], [-1.518, -1.57, 5.069], [-4.557, -1.569, 5.072], [-6.075, -2.766, 6.896], [-3.041, -2.764, 6.893], [-6.081, -0.15, 7.028], [-3.037, -0.151, 7.035], [-4.56, -1.355, 7.034], [-1.521, -1.362, 7.038], [-3.046, -4.338, 7.87], [-6.066, -4.339, 7.877], [-7.598, -4.285, 8.93], [-4.553, -4.299, 8.95], [-4.561, -1.498, 8.985], [-1.521, -1.52, 8.999], [-6.075, -1.478, 9.998], [-3.045, -1.458, 10.0], [-7.612, -4.507, 10.814], [-4.542, -4.516, 10.878], [-6.083, -5.671, 10.93], [-3.035, -5.698, 10.931], [-3.078, -2.984, 11.078], [-6.036, -3.009, 11.089], [-7.662, -4.16, 12.743], [-4.507, -4.24, 12.932], [-6.027, -3.062, 13.013], [-3.117, -2.873, 13.061], [-1.556, -0.9, 13.696], [-7.696, -5.175, 14.308], [-4.36, -5.216, 14.794], [-3.01, -1.195, 14.895], [-6.881, -2.02, 15.008], [-4.669, -2.804, 15.577], [-2.29, -3.273, 16.194], [-6.133, -4.729, 16.222], [-5.502, -0.438, 16.249], [-1.697, -0.848, 17.012], [-3.965, -4.26, 17.559], [-6.22, -2.825, 17.582], [-4.013, -1.382, 17.586], [-7.727, -4.78, 18.198], [-2.378, -2.392, 18.897], [-6.182, -0.899, 18.909], [-5.416, -5.219, 18.92], [-4.692, -2.843, 19.578], [-3.972, -0.435, 20.211], [-3.189, -4.783, 20.212], [-7.016, -3.323, 20.217], [-1.654, -0.912, 20.885], [-5.401, -4.332, 21.553], [-3.149, -2.859, 21.541], [-5.417, -1.394, 21.548], [-7.732, -4.784, 22.179]]}, "structure_relaxed_in_r2scan": {"lattice_angstrom": [[-6.077, 0.0, 0.0], [-3.038, -5.808, 0.0], [2.732, 1.27, 36.274]], "species": ["Cr", "Cr", "Cr", "Ga", "Cr", "Cr", "Cr", "Ga", "Cr", "Cr", "Cr", "Ga", "O", "O", "O", "O", "Ga", "Ga", "Ga", "Ga", "O", "O", "O", "O", "O", "O", "O", "O", "Ga", "Ga", "Ga", "Ga", "O", "O", "O", "O", "Ga", "Ga", "Ga", "Ga", "O", "O", "O", "O", "O", "O", "O", "O", "Ga", "Ga", "Ga", "Ga", "O", "O", "O", "O", "Ga", "Ga", "Ga", "Ga", "O", "O", "O", "O", "O", "O", "O", "O", "Ga", "Ga", "Ga", "Ga", "O", "O", "O", "O", "Ga", "Ga", "Ga", "Ga", "O", "O", "O", "O", "O", "O", "Ga", "Ga", "O", "Ga", "Cr", "Cr", "Cr", "Ga", "Cr", "Cr", "Cr", "Ga", "Cr", "Cr", "Cr", "Ga", "Cr", "Cr", "Cr", "Ga", "Cr", "Cr", "Cr", "Ga", "Cr", "Cr", "Cr", "Ga"], "cartesian_positions_angstrom": [[-3.696, -3.688, -13.378], [-3.644, -0.756, -13.279], [-5.927, -2.235, -13.317], [-7.477, -4.202, -12.719], [-5.92, -0.312, -12.09], [-1.91, -1.81, -12.038], [-5.157, -4.695, -12.066], [-4.302, -2.245, -11.362], [-6.56, -3.169, -10.63], [-6.942, -5.42, -10.533], [-2.672, -4.055, -10.449], [-1.405, -0.4, -10.021], [-3.009, -5.565, -9.034], [-6.048, -5.863, -8.994], [-3.02, -2.974, -8.826], [-6.119, -2.84, -8.835], [-4.56, -2.858, -7.839], [-1.542, -2.864, -7.738], [-9.099, -5.813, -7.108], [-3.043, -0.048, -7.052], [-1.502, -1.225, -6.969], [-4.567, -1.253, -6.97], [-4.584, -4.445, -6.863], [-7.573, -4.469, -6.842], [-3.039, -5.643, -5.046], [-6.077, -5.651, -5.033], [-3.038, -3.038, -4.931], [-6.076, -3.038, -4.931], [-7.596, -4.247, -4.864], [-4.557, -4.247, -4.864], [-6.076, -1.428, -4.054], [-3.038, -1.428, -4.054], [-4.557, -1.385, -3.02], [-1.519, -1.385, -3.02], [-7.596, -4.382, -2.931], [-4.557, -4.382, -2.931], [-6.076, -4.339, -1.897], [-3.038, -4.339, -1.897], [-4.557, -1.52, -1.087], [-1.519, -1.52, -1.087], [-3.038, -2.729, -1.02], [-6.076, -2.729, -1.02], [-3.038, -0.118, -0.913], [-6.076, -0.118, -0.913], [-4.557, -1.303, 0.913], [-1.519, -1.303, 0.913], [-7.596, -4.5, 1.02], [-4.557, -4.5, 1.02], [-6.076, -5.709, 1.087], [-3.038, -5.709, 1.087], [-4.557, -2.89, 1.897], [-1.519, -2.89, 1.897], [-3.038, -2.847, 2.931], [-6.076, -2.847, 2.931], [-3.038, -0.036, 3.02], [-6.076, -0.036, 3.02], [-4.557, -5.802, 4.054], [-7.596, -5.802, 4.054], [-3.038, -2.982, 4.864], [-6.076, -2.982, 4.864], [-7.596, -4.192, 4.931], [-4.557, -4.192, 4.931], [-1.518, -1.578, 5.042], [-4.557, -1.577, 5.04], [-6.074, -2.766, 6.868], [-3.038, -2.765, 6.867], [-6.078, -0.143, 6.979], [-3.034, -0.144, 6.984], [-4.556, -1.352, 7.024], [-1.517, -1.358, 7.029], [-3.046, -4.344, 7.868], [-6.065, -4.344, 7.871], [-7.595, -4.297, 8.901], [-4.554, -4.308, 8.925], [-4.557, -1.491, 8.948], [-1.516, -1.509, 8.958], [-6.072, -1.478, 9.976], [-3.04, -1.455, 9.975], [-7.61, -4.485, 10.816], [-4.54, -4.502, 10.893], [-6.08, -5.662, 10.875], [-3.034, -5.686, 10.868], [-3.059, -2.988, 11.02], [-6.046, -3.008, 11.038], [-7.663, -4.168, 12.728], [-4.507, -4.19, 12.891], [-6.036, -3.037, 13.009], [-3.112, -2.848, 13.052], [-1.555, -0.783, 13.694], [-7.698, -5.043, 14.397], [-4.332, -5.2, 14.827], [-2.978, -1.191, 14.9], [-6.879, -1.953, 14.983], [-4.674, -2.769, 15.652], [-2.311, -3.262, 16.235], [-6.12, -4.741, 16.283], [-5.519, -0.381, 16.287], [-1.696, -0.86, 17.043], [-3.968, -4.251, 17.582], [-6.237, -2.808, 17.618], [-3.998, -1.369, 17.656], [-7.732, -4.758, 18.239], [-2.395, -2.378, 18.932], [-6.196, -0.889, 18.953], [-5.435, -5.248, 18.979], [-4.712, -2.853, 19.611], [-3.969, -0.443, 20.232], [-3.196, -4.789, 20.255], [-7.013, -3.344, 20.292], [-1.661, -0.92, 20.95], [-5.433, -4.339, 21.585], [-3.168, -2.894, 21.588], [-5.419, -1.419, 21.629], [-7.747, -4.836, 22.226]]}}, {"contact_face": "(111)", "contact_strains_percent": [4.1, -5.6], "area_angstrom2": 35.3, "formula": "Cr30Ga39O44", "electron_barrier_eV": 0.32, "hole_barrier_eV": 3.86, "interface_energy_J_per_m2": 2.27, "rough_electron_barriers_at_the_semiconductors_upper_and_lower_faces_from_the_field_in_its_middle_eV": [-0.27, 0.92], "k_mesh": [6, 6, 1], "largest_force_eV_per_angstrom": 0.055, "relaxation_settled": true, "thickest_mixed_layer_angstrom": 0.0, "contact_atoms": 40, "contact_atoms_over_3.6_angstrom_from_the_semiconductors": 27, "structure_from_the_learned_potential": {"lattice_angstrom": [[-6.077, 0.0, 0.0], [-3.038, -5.808, 0.0], [-2.16, -2.243, 35.714]], "species": ["Cr", "Cr", "Cr", "Ga", "Cr", "Cr", "Cr", "Ga", "Cr", "Cr", "Cr", "Ga", "O", "O", "O", "O", "Ga", "Ga", "Ga", "Ga", "O", "O", "O", "O", "O", "O", "O", "O", "Ga", "Ga", "Ga", "Ga", "O", "O", "O", "O", "Ga", "Ga", "Ga", "Ga", "O", "O", "O", "O", "O", "O", "O", "O", "Ga", "Ga", "Ga", "Ga", "O", "O", "O", "O", "Ga", "Ga", "Ga", "Ga", "O", "O", "O", "O", "O", "O", "O", "Ga", "Ga", "O", "Ga", "Ga", "O", "O", "O", "O", "Ga", "Ga", "O", "Ga", "Ga", "O", "O", "O", "Ga", "Cr", "Cr", "Cr", "Ga", "Cr", "Cr", "Cr", "Ga", "Cr", "Cr", "Cr", "Ga", "Cr", "Cr", "Cr", "Ga", "Cr", "Cr", "Cr", "Ga", "Cr", "Cr", "Cr", "Ga", "Cr", "Cr", "Cr", "Ga"], "cartesian_positions_angstrom": [[-2.378, -2.01, -13.276], [-6.214, -3.461, -13.27], [-8.488, -4.932, -13.258], [-4.674, -1.49, -12.673], [-6.234, -5.376, -12.041], [-4.163, -3.904, -11.989], [-0.893, -1.052, -11.987], [-7.849, -3.478, -11.288], [-5.529, -2.633, -10.632], [-5.149, -0.175, -10.501], [-3.408, -1.642, -10.462], [-4.674, -5.404, -9.999], [-3.166, -0.134, -9.057], [-3.069, -5.614, -8.972], [-3.027, -2.785, -8.858], [-6.0, -2.986, -8.858], [-1.49, -2.872, -7.857], [-4.502, -2.847, -7.748], [-3.053, -0.083, -7.078], [-9.108, -5.839, -7.034], [-1.488, -1.261, -6.993], [-4.585, -1.256, -6.903], [-7.581, -4.452, -6.893], [-4.561, -4.471, -6.892], [-3.04, -5.641, -5.053], [-6.07, -5.657, -5.075], [-3.038, -3.038, -4.931], [-6.076, -3.038, -4.931], [-7.596, -4.247, -4.864], [-4.557, -4.247, -4.864], [-6.076, -1.428, -4.054], [-3.038, -1.428, -4.054], [-4.557, -1.385, -3.02], [-1.519, -1.385, -3.02], [-7.596, -4.382, -2.931], [-4.557, -4.382, -2.931], [-6.076, -4.339, -1.897], [-3.038, -4.339, -1.897], [-4.557, -1.52, -1.087], [-1.519, -1.52, -1.087], [-3.038, -2.729, -1.02], [-6.076, -2.729, -1.02], [-3.038, -0.118, -0.913], [-6.076, -0.118, -0.913], [-4.557, -1.303, 0.913], [-1.519, -1.303, 0.913], [-7.596, -4.5, 1.02], [-4.557, -4.5, 1.02], [-6.076, -5.709, 1.087], [-3.038, -5.709, 1.087], [-4.557, -2.89, 1.897], [-1.519, -2.89, 1.897], [-3.038, -2.847, 2.931], [-6.076, -2.847, 2.931], [-3.038, -0.036, 3.02], [-6.076, -0.036, 3.02], [-4.557, -5.802, 4.054], [-7.596, -5.802, 4.054], [-3.038, -2.982, 4.864], [-6.076, -2.982, 4.864], [-7.596, -4.192, 4.931], [-4.557, -4.192, 4.931], [-1.512, -1.568, 5.084], [-4.564, -1.568, 5.085], [-3.039, -2.77, 6.906], [-6.079, -2.754, 6.936], [-3.038, -0.131, 6.996], [-4.542, -1.356, 7.032], [-1.535, -1.358, 7.032], [-6.077, -0.161, 7.121], [-6.084, -4.347, 7.88], [-3.043, -4.321, 7.917], [-4.579, -4.291, 8.974], [-7.587, -4.318, 8.991], [-1.584, -1.513, 8.999], [-4.474, -1.47, 9.004], [-6.069, -1.447, 9.842], [-3.025, -1.465, 10.131], [-3.103, -5.691, 10.844], [-7.594, -4.368, 10.908], [-4.578, -4.25, 10.899], [-6.017, -2.917, 10.987], [-6.058, -5.655, 11.062], [-3.041, -3.059, 11.103], [-0.503, -0.248, 12.714], [-6.281, -2.958, 12.976], [-6.274, -5.304, 13.17], [-2.259, -3.635, 13.256], [-3.969, -1.895, 13.73], [-4.589, -4.384, 14.319], [-1.53, -1.538, 14.478], [-8.268, -5.693, 14.625], [-6.814, -3.846, 15.264], [-3.094, -0.499, 15.753], [-5.369, -1.884, 15.828], [-3.12, -3.32, 15.794], [-0.81, 0.062, 16.435], [-1.532, -2.353, 17.121], [-5.295, -3.811, 17.168], [-7.601, -5.285, 17.162], [-3.825, -1.861, 17.807], [-3.102, -4.285, 18.44], [-2.317, 0.071, 18.454], [-6.147, -1.375, 18.453], [-6.86, -3.789, 19.115], [-4.553, -0.39, 19.775], [-2.286, -1.857, 19.781], [-4.546, -3.317, 19.792], [-0.791, 0.086, 20.449], [-6.148, -2.306, 21.099], [-2.327, -3.775, 21.092], [-6.143, -5.237, 21.099], [-3.82, -1.848, 21.739]]}, "structure_relaxed_in_r2scan": {"lattice_angstrom": [[-6.077, 0.0, 0.0], [-3.038, -5.808, 0.0], [-2.176, -2.201, 35.794]], "species": ["Cr", "Cr", "Cr", "Ga", "Cr", "Cr", "Cr", "Ga", "Cr", "Cr", "Cr", "Ga", "O", "O", "O", "O", "Ga", "Ga", "Ga", "Ga", "O", "O", "O", "O", "O", "O", "O", "O", "Ga", "Ga", "Ga", "Ga", "O", "O", "O", "O", "Ga", "Ga", "Ga", "Ga", "O", "O", "O", "O", "O", "O", "O", "O", "Ga", "Ga", "Ga", "Ga", "O", "O", "O", "O", "Ga", "Ga", "Ga", "Ga", "O", "O", "O", "O", "O", "O", "O", "Ga", "Ga", "O", "Ga", "Ga", "O", "O", "O", "O", "Ga", "Ga", "O", "Ga", "Ga", "O", "O", "O", "Ga", "Cr", "Cr", "Cr", "Ga", "Cr", "Cr", "Cr", "Ga", "Cr", "Cr", "Cr", "Ga", "Cr", "Cr", "Cr", "Ga", "Cr", "Cr", "Cr", "Ga", "Cr", "Cr", "Cr", "Ga", "Cr", "Cr", "Cr", "Ga"], "cartesian_positions_angstrom": [[-2.374, -2.021, -13.349], [-6.212, -3.479, -13.285], [-8.504, -4.943, -13.253], [-4.676, -1.498, -12.701], [-6.236, -5.399, -12.074], [-4.152, -3.899, -12.018], [-0.9, -0.997, -12.031], [-7.831, -3.447, -11.34], [-5.534, -2.558, -10.594], [-5.221, -0.237, -10.511], [-3.46, -1.716, -10.416], [-4.688, -5.351, -10.007], [-3.113, -0.129, -9.029], [-3.074, -5.589, -8.965], [-3.055, -2.771, -8.798], [-6.01, -2.96, -8.813], [-1.5, -2.858, -7.832], [-4.526, -2.841, -7.698], [-3.049, -0.078, -7.087], [-9.111, -5.834, -7.042], [-1.489, -1.254, -6.945], [-4.584, -1.239, -6.865], [-7.587, -4.447, -6.868], [-4.562, -4.476, -6.853], [-3.038, -5.631, -5.016], [-6.072, -5.646, -5.035], [-3.038, -3.038, -4.931], [-6.076, -3.038, -4.931], [-7.596, -4.247, -4.864], [-4.557, -4.247, -4.864], [-6.076, -1.428, -4.054], [-3.038, -1.428, -4.054], [-4.557, -1.385, -3.02], [-1.519, -1.385, -3.02], [-7.596, -4.382, -2.931], [-4.557, -4.382, -2.931], [-6.076, -4.339, -1.897], [-3.038, -4.339, -1.897], [-4.557, -1.52, -1.087], [-1.519, -1.52, -1.087], [-3.038, -2.729, -1.02], [-6.076, -2.729, -1.02], [-3.038, -0.118, -0.913], [-6.076, -0.118, -0.913], [-4.557, -1.303, 0.913], [-1.519, -1.303, 0.913], [-7.596, -4.5, 1.02], [-4.557, -4.5, 1.02], [-6.076, -5.709, 1.087], [-3.038, -5.709, 1.087], [-4.557, -2.89, 1.897], [-1.519, -2.89, 1.897], [-3.038, -2.847, 2.931], [-6.076, -2.847, 2.931], [-3.038, -0.036, 3.02], [-6.076, -0.036, 3.02], [-4.557, -5.802, 4.054], [-7.596, -5.802, 4.054], [-3.038, -2.982, 4.864], [-6.076, -2.982, 4.864], [-7.596, -4.192, 4.931], [-4.557, -4.192, 4.931], [-1.512, -1.576, 5.047], [-4.56, -1.577, 5.048], [-3.032, -2.768, 6.872], [-6.078, -2.755, 6.886], [-3.034, -0.124, 6.95], [-4.538, -1.347, 7.021], [-1.525, -1.344, 7.019], [-6.068, -0.142, 7.037], [-6.086, -4.347, 7.868], [-3.029, -4.326, 7.908], [-4.574, -4.298, 8.92], [-7.579, -4.322, 8.966], [-1.562, -1.5, 8.946], [-4.487, -1.461, 8.952], [-6.063, -1.457, 9.847], [-3.019, -1.452, 10.074], [-3.111, -5.7, 10.822], [-7.604, -4.365, 10.934], [-4.566, -4.257, 10.866], [-5.993, -2.926, 10.976], [-6.05, -5.656, 11.03], [-3.056, -3.042, 11.018], [-0.549, -0.272, 12.708], [-6.318, -2.969, 12.971], [-6.253, -5.345, 13.163], [-2.337, -3.649, 13.259], [-3.99, -1.926, 13.794], [-4.618, -4.424, 14.297], [-1.548, -1.54, 14.494], [-8.268, -5.711, 14.6], [-6.835, -3.863, 15.258], [-3.116, -0.515, 15.774], [-5.406, -1.899, 15.852], [-3.131, -3.308, 15.832], [-0.832, 0.057, 16.43], [-1.571, -2.375, 17.133], [-5.337, -3.829, 17.193], [-7.645, -5.27, 17.188], [-3.862, -1.868, 17.831], [-3.118, -4.312, 18.454], [-2.328, 0.057, 18.474], [-6.171, -1.355, 18.498], [-6.885, -3.797, 19.146], [-4.593, -0.395, 19.787], [-2.316, -1.857, 19.806], [-4.581, -3.298, 19.846], [-0.818, 0.088, 20.504], [-6.151, -2.309, 21.11], [-2.35, -3.739, 21.126], [-6.174, -5.218, 21.177], [-3.845, -1.806, 21.777]]}}], "notes_on_the_results": {"notes": ["at electron barriers under 0.31 eV the Fermi level is inside r²SCAN's own conduction band, whose electrons may hold the barrier up", "the valence edge is the highest level on the k-mesh, without spin–orbit coupling, so the gap and the hole barrier may be a little over this method's converged values"]}, "run_times": ["structure search with the learned potential PET-MAD, 2 runs (113 to 114 atoms): 702 to 1,088 s each on 16 vCPUs (AMD EPYC).", "r²SCAN relaxation, 2 runs (113 to 114 atoms): 158 to 188 s each on 16 vCPUs (AMD EPYC).", "r²SCAN single point (114 atoms): 647 s on 16 vCPUs (AMD EPYC).", "r²SCAN single point (113 atoms): 196 s on 16 vCPUs (AMD EPYC)."]}